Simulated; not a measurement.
{"formula": "Ba4AsNI2", "space_group": "P2/m", "property": "spin–orbit splittings at the band edges", "method": {"name": "r²SCAN with spin–orbit coupling", "program": "dft", "known_error": "In our tests on 11 semiconductors with no atom heavier than tellurium, r²SCAN's split-off energies were typically 5% under the measured ones (in Carrier and Wei, arXiv:cond-mat/0403409), while its gaps are usually too narrow, and its spin splittings have had only one test against measurement (Sakano et al., arXiv:1205.3005)."}, "notes": ["The bands, and so the gap, were made self-consistent with spin–orbit coupling, with no atom moved.", "The crystal has an inversion, which with time reversal keeps every level twofold, so no band's spins are split.", "The remaining notes are on the crystal's structure and ground state.", "The gap in r²SCAN+rVV10 is typically 20 to 30% too narrow, by our tests."], "values": {"r²SCAN_gap_without_the_coupling_eV": 1.2, "r²SCAN_gap_with_the_coupling_eV": 1.18, "valence_top_at": "Γ", "conduction_bottom_at": "Γ", "valence_spin_splitting_meV": 0, "valence_spin_splitting_coefficient_α_eV_Å": 0, "conduction_spin_splitting_meV": 0, "conduction_spin_splitting_coefficient_α_eV_Å": 0}, "structure": {"cell": {"a": 7.769, "b": 4.516, "c": 8.718, "beta": 107.93}, "sites": [["Ba", "2m", 0.2899, 0, 0.813], ["Ba", "2n", 0.2679, 0.5, 0.1885], ["As", "1a", 0, 0, 0], ["N", "1e", 0.5, 0.5, 0], ["I", "1f", 0, 0.5, 0.5], ["I", "1g", 0.5, 0, 0.5]], "relaxed_in": "r²SCAN+rVV10", "starting_structure": "a calculated one from the Alexandria database"}, "ground_state": {"method": "r²SCAN+rVV10", "program": "dft", "energy_above_hull_meV_per_atom": 60, "magnetic_order": "none"}, "notes_on_the_results": {"notes": ["Without the coupling, neither edge is a threefold level that lies clear of the other bands, so no split-off energy is given."]}, "run_times": {"this_property": ["r²SCAN single point, 2 runs (8 atoms): 10 s (32 k-points) and 24 s (140 k-points) on 4 vCPUs (Intel Xeon).", "r²SCAN single point with band energies, 2 runs (8 atoms, 32 k-points): 14 s (bands at 22 k-points) and 25 s (bands at 92 k-points) on 4 vCPUs (Intel Xeon).", "r²SCAN+SOC single point with band energies (8 atoms, 32 k-points, with a search for the band edges over many further k-points): 14 s on 16 vCPUs (Intel Xeon).", "Together these used 8.6 vCPU-minutes."]}}